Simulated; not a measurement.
{"formula": "K3TlTh2S6", "space_group": "C2/m", "property": "spin–orbit splittings at the band edges", "method": {"name": "r²SCAN with spin–orbit coupling", "program": "dft", "known_error": "In our tests on 11 semiconductors with no atom heavier than tellurium, r²SCAN's split-off energies were typically 5% under the measured ones (in Carrier and Wei, arXiv:cond-mat/0403409), while its gaps are usually too narrow, and its spin splittings have had only one test against measurement (Sakano et al., arXiv:1205.3005)."}, "notes": ["The bands, and so the gap, were made self-consistent with spin–orbit coupling, with no atom moved.", "The crystal has an inversion, which with time reversal keeps every level twofold, so no band's spins are split.", "Coordinates of k are in the reciprocal axes of the conventional cell.", "The remaining notes are on the crystal's structure and ground state.", "The gap in r²SCAN+rVV10 is typically 20 to 30% too narrow, by our tests."], "values": {"r²SCAN_gap_without_the_coupling_eV": 1.8, "r²SCAN_gap_with_the_coupling_eV": 1.78, "valence_top_at": "zone-boundary point k = (0, 0, 0.5)", "conduction_bottom_at": "zone-boundary point k = (1, 0, 0)", "valence_spin_splitting_meV": 0, "valence_spin_splitting_coefficient_α_eV_Å": 0, "conduction_spin_splitting_meV": 0, "conduction_spin_splitting_coefficient_α_eV_Å": 0}, "structure": {"cell": {"a": 18.837, "b": 4.23, "c": 8.894, "beta": 103.03}, "sites": [["K", "2a", 0, 0, 0], ["K", "4i", 0.3482, 0, 0.6636], ["Tl", "2c", 0, 0, 0.5], ["Th", "4i", 0.3344, 0, 0.1702], ["S", "4i", 0.1761, 0, 0.63], ["S", "4i", 0.1769, 0, 0.0549], ["S", "4i", 0.4772, 0, 0.234]], "relaxed_in": "r²SCAN+rVV10", "starting_structure": "a calculated one from the Alexandria database"}, "ground_state": {"method": "r²SCAN+rVV10", "program": "dft", "energy_above_hull_meV_per_atom": 45, "magnetic_order": "none"}, "notes_on_the_results": {"notes": ["Without the coupling, neither edge is a threefold level that lies clear of the other bands, so no split-off energy is given."]}, "run_times": {"this_property": ["r²SCAN single point, 2 runs (12 atoms): 10 s (36 k-points) and 18 s (135 k-points) on 4 vCPUs (Intel Xeon).", "r²SCAN single point with band energies (12 atoms, 36 k-points, bands at 66 k-points): 9 s on 16 vCPUs (Intel Xeon).", "r²SCAN single point with band energies (12 atoms, 36 k-points, bands at 21 k-points): 10 s on 4 vCPUs (Intel Xeon).", "r²SCAN+SOC single point with band energies (12 atoms, 36 k-points, with a search for the band edges over many further k-points): 8 s on 16 vCPUs (AMD EPYC).", "Together these used 7.1 vCPU-minutes."]}}